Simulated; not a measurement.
{"formula": "K2ThTeO6", "space_group": "Fm-3m", "property": "lattice thermal conductivity", "of": {"temperature_K": 600}, "method": {"name": "the phonons' Boltzmann equation with three-phonon, four-phonon and isotope scattering, and wave-like tunnelling between branches, on forces from r²SCAN", "program": "Our DFT code, phono3py 4.13 and FourPhonon 1.3, with our own scripts for the force constants", "known_error": "In our test of r²SCAN near 300 K on 7 crystals with such strongly damped phonons, it was typically a factor of 1.4 from the measured value, and mostly too low."}, "notes": ["The crystal is taken as perfectly ordered, and any mixing of its elements on one kind of site, as in a solid solution, would usually lower the conductivity, and greatly if their masses differ widely.", "The conductivity is a mean over directions, for the perfect lattice as it is at 0 K, whether or not that survives to this temperature.", "The force constants were fitted to the forces in 52 randomly displaced supercells, with Born charges found by perturbation theory in our DFT code with r²SCAN.", "The strongest bonds set the cubic forces' share, which says little of a loosely held atom.", "The carriers' medians are weighted by the heat that each mode carries, and that of the free path needn't be the product of the other two. These medians follow whichever modes still carry the heat, so more scattering can raise them.", "Branches are counted from the lowest at each wavevector.", "The phonons' mesh has 729 wavevectors, and a listed mode's share of the heat is that of all its equivalent wavevectors together. The modes nearest Γ also stand for the longer waves that the mesh misses, so their shares, and those of the lowest frequencies, depend on the mesh. The four-phonon rates are sampled at random, so the lifetime and share of a mode that is scattered mostly that way can be far off.", "Tunnelling between branches is in the conductivity, and is left out of the shares of the heat and of the medians.", "Wavevectors q are in the reciprocal axes of the conventional cell.", "The vibrations are calculated without spin–orbit coupling, which can shift them with such heavy atoms.", "The remaining notes are on the crystal's structure and ground state.", "The gap in r²SCAN is typically 20 to 30% too narrow, by our tests."], "caution": "Some of these results are doubtful; see the notes after them.", "structure": {"cell": {"a": 8.437}, "sites": [["K", "8c", 0.25, 0.25, 0.25], ["Th", "4a", 0, 0, 0], ["Te", "4b", 0.5, 0.5, 0.5], ["O", "24e", 0.2709, 0, 0]], "relaxed_in": "r²SCAN", "starting_structure": "a calculated one from the Alexandria database"}, "values": {"conductivity_W_per_m_K": 2.9, "isotopically_pure_conductivity_W_per_m_K": 2.9, "conductivity_in_100_nm_grains_W_per_m_K": 2.5, "frequency_below_which_heat_is_carried_in_100_nm_grains_cm-1": {"50%": 84, "90%": 180}, "percent_of_heat_by_the_lowest_three_branches_in_100_nm_grains": 68, "lattice_thermal_diffusivity_mm2_per_s": 1.1, "isochoric_heat_capacity_MJ_per_m3_K": 2.6, "heat_carriers": {"median_free_path_nm": 9.1, "median_speed_km_per_s": 3.0, "median_lifetime_ps": 3.2, "percent_of_heat_capacity_that_carries_half_the_heat": 1.8}, "frequency_below_which_heat_is_carried_cm-1": {"50%": 76, "90%": 170}, "percent_of_heat_by_frequency_cm-1": {"0 to 50": 22, "50 to 75": 23, "75 to 100": 25, "100 to 125": 9, "125 to 150": 5, "150 to 175": 7, "175 to 200": 3, "200 to 225": 1, "over 225": 5}, "percent_of_heat_by_branch": {"1": 27, "2": 26, "3": 18, "4": 6, "5": 1, "6": 1, "7 to 30": 20}, "modes_that_carry_the_most_heat": [{"branch": 3, "at": "q = (1/9, 1/9, 1/9)", "equivalent_wavevectors": 8, "frequency_cm-1": 45, "speed_km_per_s": 5.8, "lifetime_ps": 7.6, "percent_of_heat": 5.8}, {"branch": 1, "at": "q = (1/9, 1/9, 1/9)", "equivalent_wavevectors": 8, "frequency_cm-1": 31, "speed_km_per_s": 4.0, "lifetime_ps": 13, "percent_of_heat": 4.7}, {"branch": 2, "at": "q = (1/9, 1/9, 1/9)", "equivalent_wavevectors": 8, "frequency_cm-1": 31, "speed_km_per_s": 4.0, "lifetime_ps": 13, "percent_of_heat": 4.7}, {"branch": 3, "at": "q = (2/9, 0, 0)", "equivalent_wavevectors": 6, "frequency_cm-1": 61, "speed_km_per_s": 6.4, "lifetime_ps": 6.9, "percent_of_heat": 4.5}, {"branch": 2, "at": "q = (1/3, 1/9, 1/9)", "equivalent_wavevectors": 24, "frequency_cm-1": 50, "speed_km_per_s": 3.7, "lifetime_ps": 5.5, "percent_of_heat": 3.6}, {"branch": 3, "at": "q = (2/9, 2/9, 0)", "equivalent_wavevectors": 12, "frequency_cm-1": 76, "speed_km_per_s": 5.6, "lifetime_ps": 4.0, "percent_of_heat": 3.3}, {"branch": 2, "at": "q = (2/9, 2/9, 0)", "equivalent_wavevectors": 12, "frequency_cm-1": 54, "speed_km_per_s": 3.9, "lifetime_ps": 6.8, "percent_of_heat": 2.6}, {"branch": 1, "at": "q = (1/3, 1/9, 1/9)", "equivalent_wavevectors": 24, "frequency_cm-1": 47, "speed_km_per_s": 3.3, "lifetime_ps": 4.5, "percent_of_heat": 2.3}], "heat_capacity_weighted_anharmonic_linewidth_percent_of_frequency": 4.7, "that_linewidth_without_four_phonon_scattering_percent": 2.5, "cubic_forces_at_classical_thermal_displacements_percent_of_harmonic": 20, "four_phonon_percent_of_heat_carrying_phonons_scattering": 27, "tunnelling_percent_of_conductivity": 15}, "ground_state": {"method": "r²SCAN", "program": "our DFT code", "energy_above_hull_meV_per_atom": 0, "magnetic_order": "none"}, "repeats": [{"of": "the phonons' Boltzmann equation", "report": ["Lattice thermal conductivity at 600 K: 2.92 W/(m K), as a mean over directions. phono3py solved the phonons' Boltzmann equation with three-phonon and isotope scattering, and FourPhonon's rates of four-phonon scattering. The force constants were fitted to the forces of VASP's r²SCAN in 52 randomly displaced supercells, with Born charges found by perturbation theory in our DFT code with r²SCAN. VASP repeated the displaced supercells, on our DFT code's structure, and its restoring forces differ by 1.4%. The whole fit was made again, to its forces alone.", "The heat capacity is 2.60 MJ/(m³ K). In displacements as large as classical thermal motion's, the cubic forces are 20% of the harmonic ones. The strongest bonds set that figure, which says little of a loosely held atom. Over all the modes, most of which carry little heat, the phonons' widths are on average 4.6% of their frequencies, and would be 2.5% without four-phonon scattering. Four-phonon collisions make 27% of the scattering of those that carry the heat.", "Half of the heat is carried by phonons below 77 cm⁻¹, and nine tenths below 172, in a spectrum that reaches 797 and whose widest gap runs from 433 to 556. Half is carried by free paths of over 9.1 nm, in modes that hold 1.7% of the heat capacity. Half is carried by phonons that are faster than 3.0 km/s, and half by those that live longer than 3.2 ps. These medians follow whichever modes still carry the heat, so more scattering can raise them.", "It would be 55% higher without four-phonon scattering, the same with one isotope of each element, and 1% higher by relaxation times. The rise without four-phonon scattering is more than those collisions' share suggests, partly since it rests on modes with little other scattering, which are sampled coarsely. Tunnelling between modes gives 15% of it, or 0.43 W/(m K), which is left out of the shares of the heat above. Our own correction for the longest sound waves, which phono3py's mesh samples poorly, gives 10% of it. In grains of 100 nm, whose walls scatter every phonon, it is 2.55 W/(m K), or 87% as much. That includes 0.43 W/(m K) of tunnelling, which was calculated again with the walls' scattering added to the modes' widths. Tunnelling isn't calculated again for the mean values without four-phonon scattering and with one isotope of each element, but is held at 0.43 W/(m K).", "At 600 K its phonons are strongly damped. Heat then also shifts their frequencies, which is left out, and can change the value by a third or more.", "Any Born charges are our DFT code's, and the same programs solved the Boltzmann equation for both."], "run_times": {"this_calculation": ["phono3py and FourPhonon, phonon Boltzmann transport with three-phonon scattering and randomly sampled four-phonon processes, after a fit of force constants to given forces (10 atoms, 729 three-phonon q-points): 44 s on 16 vCPUs (AMD EPYC)."]}}], "notes_on_the_results": {"notes": ["The conductivity would be 56% higher without four-phonon scattering, and 1% higher in the relaxation-time approximation. The rise without four-phonon scattering is more than those collisions' share suggests, partly since it rests on modes with little other scattering, which are sampled coarsely.", "Our own correction for the longest sound waves, which phono3py's mesh samples poorly, gives 10% of the conductivity.", "The grains' walls are taken to scatter every phonon. The conductivity in grains includes 0.43 W/(m K) of tunnelling, which was calculated again with the walls' scattering added to the modes' widths.", "Tunnelling isn't calculated again for the mean values without four-phonon scattering and with one isotope of each element, but is held at 0.43 W/(m K).", "By the fitted force constants, the lowest optical mode at Γ is 82 cm⁻¹, with 100% of its kinetic energy on O; and the lowest mode of the waves that double the cell, at X, is 76 cm⁻¹, moving the atoms mostly across the wavevector, with 61% of its kinetic energy on Th, 20% on Te and 12% on O. A mode can be low because its atoms are heavy, so these shares needn't show which atom is held most loosely.", "At 600 K its phonons are strongly damped. Heat then also shifts their frequencies, which is left out, and can change the value by a third or more.", "A separate calculation of its harmonic spectrum, by frozen waves, found no imaginary mode at its own wavevectors."]}, "run_times": {"this_property": ["Our DFT code, r²SCAN single point, 46 runs: from 8 s (30 atoms, 4 k-points) to 37 s (40 atoms, 2×2×2 k-mesh) on 4 vCPUs, summing to 14 min.", "Our DFT code, r²SCAN single point, 10 runs (50 atoms): from 6 s to 10 s (both of those: 2×2×2 k-mesh) on 16 vCPUs (AMD EPYC), summing to 75 s.", "Our DFT code, r²SCAN DFPT permittivity and Born charges with their ground state (10 atoms, 4×4×4 k-mesh, further k-points of its own for the field's response): 26 s on 4 vCPUs (Intel Xeon).", "phono3py and FourPhonon, phonon Boltzmann transport with three-phonon scattering and randomly sampled four-phonon processes, after a fit of force constants to given forces (10 atoms, 729 three-phonon q-points): 43 s on 16 vCPUs (AMD EPYC)."]}}